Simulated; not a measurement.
{"formula": "ScF3", "space_group": "R-3c", "property": "Bader charges", "method": {"name": "r²SCAN, with Bader's analysis of the density", "program": "our DFT code", "known_error": "In our tests on over 100 crystals, our DFT code's and VASP's mean charges of an element differed by 0.01 e in the median, and by about 0.3 e at most, in perchlorates, where our DFT code's match a calculation with all the electrons."}, "notes": ["A Bader charge is not an oxidation state: in a salt it's usually smaller, and in an alloy it also counts how the atoms share the space.", "Our own script averages the atoms' charges, and gives any maximum of the density on a bond between two like atoms of a non-metal or metalloid to those atoms.", "The remaining notes are on the crystal's structure and ground state.", "The gap of a halide in r²SCAN is typically 25 to 35% too narrow, by our tests."], "caution": "The crystal's structure or ground state is in some doubt; see the notes after the results.", "values": {"mean_charges_e": {"Sc": 2.29, "F": -0.76}, "mean_basin_volumes_Å3": {"Sc": 8.1, "F": 16.7}}, "structure": {"cell": {"a": 5.639, "c": 13.953}, "sites": [["Sc", "6b", 0, 0, 0], ["F", "18e", 0.4562, 0, 0.25]], "relaxed_in": "r²SCAN", "starting_structure": "a calculated one from the Open Quantum Materials Database"}, "ground_state": {"method": "r²SCAN", "program": "our DFT code", "energy_above_hull_meV_per_atom": 0, "magnetic_order": "none"}, "notes_on_the_results": {"notes": ["The basins leave out 9% of the cell, where the density is under 0.001 electrons per bohr³.", "The remaining notes are on the crystal's structure and ground state.", "The crystal's relaxation moved far from the starting structure."]}, "run_times": {"this_property": ["Our DFT code, r²SCAN single point with Bader charges (8 atoms, 7×7×7 k-mesh): 14 s on 4 vCPUs (Intel Xeon)."]}}